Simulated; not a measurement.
{"formula": "Ti3IrO", "space_group": "Cmcm", "property": "orbital make-up of the electronic states", "method": {"name": "r²SCAN, with Löwdin's projections of the states", "program": "our DFT code", "known_error": "In our tests on 61 crystals, our DFT code and VASP agreed within 0.05 eV on a centre and 1 point on a share nine times in ten, but another choice of orbitals often changes a share by 10 to 60% of itself, and typically moves a centre by 0.1 eV, or by 0.3 for an early metal's d and 0.7 for a metal's p."}, "notes": ["Our DFT code projects the states on free atoms' orbitals, made orthogonal by Löwdin's method, and our own script averages over energy, so counts and shares are approximate.", "A shell's centre is the mean energy of the middle 80% of its filled states, over all its element's atoms, and its marks are the means around their 10% and 90% points. Its count includes its share of the bonds, so a formally empty shell has one too.", "What a shell has below the lowest energy that is counted, as in the 2s bands of N, O and F, is left out, so its count can be short.", "Energies are from the Fermi level, and states are counted down to −12 eV. A shell may have gaps between its marks, so its centre is a mean and needn't be a level. Weight in a distant band can pull a mark far out, and the centre too.", "Densities of states are of both spins, and are converged to about 5%, except beside narrow peaks and in dips. Those at the Fermi level are averaged over about 0.1 eV, so beside a steep edge they take in its tail.", "The rest of the states lies in shells that aren't named, such as most elements' outer s, or in no orbital, as between the atoms. Most metals' empty p shells aren't projected on, so their neighbours' counts and shares take in part of that weight.", "These states are calculated without spin–orbit coupling, which would split Ir 5d."], "structure": {"cell": {"a": 2.993, "b": 10.837, "c": 8.277}, "sites": [["Ti", "4c", 0, 0.0438, 0.25], ["Ti", "8f", 0, 0.3689, 0.0515], ["Ir", "4c", 0, 0.7458, 0.25], ["O", "4a", 0, 0, 0]], "relaxed_in": "r²SCAN", "starting_structure": "a calculated one from the Open Quantum Materials Database"}, "values": {"filled_shells": {"Ti 3d": {"electrons_per_atom": 2.8, "centre_eV": -2.28, "lower_mark_eV": -6.4, "upper_mark_eV": -0.4}, "Ir 5d": {"electrons_per_atom": 7.9, "centre_eV": -3.74, "lower_mark_eV": -4.6, "upper_mark_eV": -2.2}, "O 2p": {"electrons_per_atom": 4.9, "centre_eV": -7.72, "lower_mark_eV": -8.4, "upper_mark_eV": -6.2}}, "states_at_the_fermi_level_per_eV_per_atom": 0.66, "mean_states_per_eV_per_atom_in_ranges_from_the_fermi_level": {"−1.5 to 0 eV": 0.65, "−0.3 to 0 eV": 0.51, "0 to 0.3 eV": 0.76, "0 to 1.5 eV": 0.98}, "shares_at_the_fermi_level_percent": {"Ti 3d": 80, "Ir 5d": 11, "O 2p": 2, "the rest": 8}, "states_at_the_fermi_level_per_eV_per_atom_of_its_element": {"Ti 3d": 0.89, "Ir 5d": 0.35, "O 2p": 0.055}}, "ground_state": {"method": "r²SCAN", "program": "our DFT code", "energy_above_hull_meV_per_atom": 0, "magnetic_order": "none"}, "notes_on_the_results": {"notes": ["Within 1.5 eV of the Fermi level the density of states, per eV and atom and averaged over about 0.1 eV, is highest (1.41) at the upper end of that range. Within 1.5 eV of the Fermi level it is lowest (0.43) at −0.30 eV."]}, "run_times": {"this_property": ["Our DFT code, r²SCAN single point with density of states (10 atoms, 720 k-points, 4,232-point k-mesh for the density of states): 31 s on 16 vCPUs (AMD EPYC)."]}}